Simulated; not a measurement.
{"formula": "Si", "space_group": "Fd-3m", "property": "point defect", "of": {"defect": "Sb on Si's site"}, "method": {"name": "HSE06 supercell at one k-point, with the atoms relaxed from where r²SCAN left them after a search in PBEsol, and corrected for its size, with r²SCAN's changes of energy in a larger supercell of 128 atoms", "program": "VASP 6.6.1, with our DFT code for the band gap and the permittivities, and pydefect 0.10.1 for the correction", "known_error": "Twenty donors' levels were 0.13 eV from measured ones on average, but the eight deeper than 0.1 eV were 0.3 off and the worst 1.2; those tests had no larger supercell and no relaxation in the hybrid."}, "notes": ["Charges from +1 to −1 were calculated, in a supercell of 54 atoms whose images lie 11.5 Å apart. There, at one mean-value k-point, away from Γ, VASP relaxed eight defect structures with PBEsol, and then, with r²SCAN, the best at each charge that the defect held. A relaxation stops, often at its first step in the second functional, once it is predicted to gain under 4 meV more in the first or 8 meV in the second, and that gain is counted. One that runs out of steps may have up to 50 meV left. The size correction (after Kumagai and Oba) uses a static permittivity of 11.7.", "A DX centre isn't ruled out, since the search has missed that deep state of charge −1 in other such donors. Only the nearest neighbours are listed, so longer bonds may be left out.", "A shallow level's depth isn't the hybrid's own, since the model takes its mass and permittivity from the study in r²SCAN."], "caution": "Some of these results are doubtful; see the notes after them.", "values": {"host_band_gap_eV": 1.15, "stable_charges": [1, 0], "further_charges_may_be_stable": true, "transition_levels": [{"charges": "+1/0", "above_valence_band_eV": 1.12, "below_conduction_band_eV": 0.03, "kind": "shallow donor"}]}, "measured": ["Measured on Si (Fd-3m): defect level above the valence band 1.07 eV (for Sb, donor).", "Measured on Si (Fd-3m): defect level below the conduction band 39 meV (for Sb, donor ground state).", "Measured on Si (diamond, Fd-3m): defect level below the conduction band 0.039 eV (for Sb, donor).", "Measured on Si (Fd-3m): defect level below the conduction band 39 meV, or 0.039 eV (for Sb, donor ground state)."], "structure": {"origin_choice": 2, "cell": {"a": 5.444}, "sites": [["Si", "8a", 0.125, 0.125, 0.125]], "relaxed_in": "r²SCAN", "starting_structure": "a measured one from the Crystallography Open Database"}, "ground_state": {"method": "r²SCAN", "program": "our DFT code", "energy_above_hull_meV_per_atom": 0, "magnetic_order": "none"}, "notes_on_the_results": {"notes": ["VASP then relaxed the perfect cell and two of the defect's structures in HSE06, on the same lattice. The perfect cell's atoms hardly moved. The valence-band top is the perfect cell's highest level, moved by r²SCAN's step from its k-point to the true top, and the gap of 1.1 eV is HSE06's by our DFT code.", "With r²SCAN, VASP also relaxed the states that are stable or nearly so in a larger supercell, of 128 atoms whose images lie 15.4 Å apart, and corrected them likewise. That changed their energies by −0.03 eV at +1. HSE06 wasn't run in that cell, and its energies at those charges are given the same changes.", "As the Fermi level rises through the gap, the defect's charge goes from +1 to 0. (+1/0) is shallow: no deeper state of its electron was found, and a hydrogen-like model with a calculated band mass of 0.28 free-electron masses binds it by roughly 0.028 eV. No negative state was found to be stable in the gap.", "Counting from the valence-band top, the study from r²SCAN's energies, in the same gap, has (+1/0) shallow, about 0.028 eV from the conduction-band bottom by a hydrogen-like model.", "At a charge of +1, it has 4 Si at 2.53 Å, where Si had 4 Si at 2.36 Å.", "In HSE06 some of the charge is in a band at a charge of 0, so that state is left out.", "The defect's own relaxation in HSE06 gained 0.01 eV at +1.", "These further numbers aren't settled. A state at a charge of 0 isn't counted, since some of the charge is in a band. If it is counted, then by HSE06's own states, at +1 and 0, (+1/0) lies 0.19 eV inside the conduction band. The energy of so spread an electron depends on the cell. At its one k-point, the perfect crystal's lowest empty level lies 0.52 eV above the conduction-band bottom, and the electron gains up to 0.12 eV by exchange with itself.", "The remaining notes are on the crystal's structure and ground state.", "At its size, the gap in r²SCAN is typically 20 to 40% too narrow, by our tests, and can be under half the real one."]}, "run_times": {"this_property": ["Our DFT code, r²SCAN single point (2 atoms, 6×6×6 k-mesh): 5 s on 4 vCPUs (Intel Xeon).", "Our DFT code, HSE06 single point with band energies (2 atoms, 7×7×7 k-mesh, bands at 3 k-points): 4 s on 16 vCPUs (Intel Xeon).", "Our DFT code, r²SCAN single point with band energies (2 atoms, 432 k-points, bands at 4 k-points): 5 s on 4 vCPUs (Intel Xeon).", "Our DFT code, r²SCAN DFPT Γ-point phonons, permittivity and Born charges with their ground state (2 atoms, 7×7×7 k-mesh, 12×12×12 k-mesh for the density and further k-points of its own for the field's response): 14 s on 4 vCPUs (Intel Xeon).", "pydefect, finite-size charge corrections, 9 runs: 2 to 3 s each on 4 vCPUs (AMD EPYC), summing to 22 s.", "Its runs, timed or not, include those on the perfect crystal, and the semilocal search for the defect's structures."]}}